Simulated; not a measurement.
{"step": "SiH3N(CH3)2* → N(CH3)2* + SiH3*", "covered_by": "O*, 12 in the cell, or 12.3 a nm²", "face": "CsCl-type RuSi(110)", "about": "Part of a network of reactions for the thermal atomic layer deposition of RuSi on itself. The slab was cut from the crystal at rev-vdW-DF2's lattice (a = 2.931 Å), and is 6.3 Å thick, with its lowest 50% of atoms held and Ru and Si outermost. In rev-vdW-DF2 it had the lowest surface energy of 8 endings of 5 low-index faces that aren't polar, each in its smallest cell, at chemical potentials midway between those of the film's equilibria with its two neighbouring solids. In rev-vdW-DF2's tests of this slab with Cl, CO and an adatom, a finer k-mesh than the energies' moved an energy of adsorption by up to 0.03 eV (1.5%), a wider cell (where the site was the same) by 0.02 eV (1.1%), and more held layers by 0.04 eV (2.2%), where the percentages are of those energies' mean size. The film is taken to be this form of the crystal, though it may grow in another, or be amorphous.", "method": "Plane-wave PAW DFT in our DFT code. rev-vdW-DF2 made the structures and vibrations, from starts that learned potentials proposed, and r²SCAN+rVV10, optB88-vdW and RPBE are single points on those structures. optB88-vdW is close kin to rev-vdW-DF2, so their agreement shows little. RPBE has no dispersion, so it binds large fragments too weakly, to the slab and to each other. A star marks what is adsorbed. Energies are electronic, with no zero-point energy unless they say so. PET-MAD ran with D3 dispersion. The slab is Ru32Si32, with its lowest 32 atoms held, in a cell of 0.97 nm² by 25 Å, with a dipole correction. Its k-mesh is 2×2 shifted for structures and 3×3 for energies, which are extrapolated from a Gaussian smearing of 0.2 eV. Each energy had a search for lower electronic states. rev-vdW-DF2's also tested for a magnet, and the other methods have spin only where it found one. In a bond or a structure the slab's atoms are marked (s) and the layer's (l), and z is from the slab's highest atom under the layer alone. Atoms count as bonded within 1.22 times the sum of their covalent radii plus 0.1 Å, and hollows of different stacking aren't told apart. Wavenumbers are with the slab held still, so by the reduced mass the stretch of a bond to one of its atoms is too low, by up to about half where that atom is much the lighter. The layer is held still too, so the stretch of a heavy atom's bond to one of its light atoms can be several times too low. The layer's copies are spectators, and whatever the equation names is added to them. Every structure has that same count, which stay whole on the slab but are arranged anew, and its energy is taken against the layer alone, as its own search arranged it, which needn't be the lowest way. What is added can squeeze the spectators into the rest of a small cell, which can cost more than on a wide face at this coverage. Only a metal atom that is added, bare or in a complex, may bond to spectators, and not if one of its ligands is their like. Any other bond to one counts as another species, and so as another step. Whether such a layer would form, or last at a process's temperature, isn't tested here. Each reactant and product is at its lowest found, in a cell of its own with the whole layer. But SiH3N(CH3)2* was sought by landing the free molecule, so a lower form may lie behind a barrier. A path may pass through such a form, and the values still count from the given one.", "the_layer_alone_in_rev-vdW-DF2": {"copies_by_their_bonds": {"O to 2 Si": 6, "O to 2 Ru and 1 Si": 4, "O to 1 Ru and 2 Si": 2}, "it_rebuilds_the_face": "It moves atoms of the slab by up to about 1.5 Å."}, "search": "The learned potential PET-MAD began 36 scans and 80 guesses with the bonds half made, tried tops in 144 further arrangements of the spectators, and refined the lowest. DFT tried 1 of its lowest paths, and a lower one may exist. Moves between sites, of the spectators too, are taken to be faster than the step.", "known_errors": ["Against 15 barriers of small molecules on Ru, Rh, Ir and NiAl, derived from measurements (three are those of functionals that match molecular beams, one of them RPBE), the mean absolute error was 0.41 eV (46% of the mean size) in rev-vdW-DF2, 0.50 (55%) in r²SCAN+rVV10, 0.35 (39%) in optB88-vdW and 0.16 (18%) in RPBE. On average rev-vdW-DF2 put the 7 from the gas 0.56 eV (77%) too low, the 5 splittings on the surface 0.29 eV (31%) too low and the 3 recombinations 0.28 eV (22%) too high. In rev-vdW-DF2, 29 differences between them of over 0.2 eV (0.87 on average) were 58% off, and 86% had the right sign. So rev-vdW-DF2 missed our pass mark (0.2 eV and 25%, with differences under 50% off and 85% right in sign). RPBE met it. Trends between faces are barely tested. No measured case had a halogen, a precursor or a large ligand, or was on Mo or a silicide.", "That check is of clean faces. Among spectators only two values were checked, water's binding among O on Ru and CO's barrier to burning among O on Rh (with 0.44 of a layer, against the measured 0.5), and the mean absolute error was 0.18 eV (20% of the mean size) in rev-vdW-DF2, 0.33 (37%) in r²SCAN+rVV10, 0.18 (21%) in optB88-vdW and 0.27 (30%) in RPBE. These are too few for a pass.", "A lower arrangement may exist. A fragment that is no step's reactant has seldom had such a start.", "Of 161 random states and tops on covered faces, a search twice as long from another seed found one lower by over 0.1 eV for 29 (18%), by 1.12 eV at most, and only a higher one for 25. It found one for 1 of the 2 that had none.", "In 14 random cases with no spin in the narrower cells, VASP's r²SCAN+rVV10 gave the saddles' heights over their two ends within 0.008 eV of this program's on average (1.0% of their mean size), and 0.04 eV at worst."], "outcome": "The top is a saddle that was converged on DFT's forces, with a negative curvature along its mode. DFT relaxations from its two sides gave the structures before and after it. Those could stop at 0.05 eV/Å, so either may be a shelf and no true minimum.", "top_above_the_free_molecule_eV": {"covered": {"r²SCAN+rVV10": 0.94, "optB88-vdW": 0.91, "RPBE": 2.44, "signs": "agree"}, "clean": {"rev-vdW-DF2": -1.0, "r²SCAN+rVV10": -1.18, "optB88-vdW": -0.92, "RPBE": 0.23}}, "rise_of_the_top_from_the_clean_face_eV": {"r²SCAN+rVV10": 2.12, "optB88-vdW": 1.83, "RPBE": 2.21, "signs": "agree"}, "in_rev-vdW-DF2": {"apart": {"SiH3*": "Si to 1 Ru"}, "along_the_path": {"before": {"eV_against_the_top_on_the_structures_mesh": -0.85, "parting_N5–Si10_Å": 1.88, "bonded": "N to 1 Si; Si to 1 Ru and 1 Si; H to 1 Ru"}, "top": {"eV_against_the_top_on_the_structures_mesh": 0.0, "parting_N5–Si10_Å": 2.35, "bonded": "N to 1 Si; Si to 1 Ru and 1 Si"}, "after": {"eV_against_the_top_on_the_structures_mesh": -0.04, "parting_N5–Si10_Å": 2.81, "bonded": "N to 1 Si; Si to 1 Ru"}}, "at_the_top": {"bonds_to_the_slab_Å": {"N5–Si(s)": [1.8], "Si10–Ru(s)": [2.58], "Si10–Si(s)": [2.91]}, "own_bonds_Å": {"C1–N5": 1.47, "N5–C6": 1.46, "N5–Si10": 2.35, "Si10–H11": 1.5, "Si10–H12": 1.5, "Si10–H13": 1.51}, "bader_charge_e": -0.38, "bader_charges_e": {"C1": 0.31, "N5": -1.41, "C6": 0.32, "Si10": 2.17}, "work_function_eV": {"the_layer_alone": 5.86, "with_it": 5.22}, "to_the_nearest_spectators_Å": ["H7–O(l) 2.37", "H2–O(l) 2.58", "N5–O(l) 2.59"]}}, "notes": ["In rev-vdW-DF2 the reactant's state has a rearranged layer and slab, which by themselves lie 0.50 eV below those against which the top is taken. The path wasn't joined to it, so no energy or rate is taken from that state."], "notes_on_the_results": {"doubts": ["SiH3*, with the layer, moves an atom of the slab by about 2.07 Å, so it doesn't simply lie on the face as that was cut.", "The top, with the layer, moves an atom of the slab by about 1.96 Å, so it doesn't simply lie on the face as that was cut."]}, "run_times": ["a search for a fragment's layers with the learned potential PET-MAD (84 atoms): 2,364 s on 16 vCPUs (AMD EPYC).", "anneals by molecular dynamics, and relaxations with a learned potential, and not DFT (76 atoms): 105 s on one shared H100.", "relaxations with a learned potential, and not DFT (76 atoms): 3 s on one shared H100.", "rev-vdW-DF2 relaxation of a slab in our DFT code, 4 runs (76 atoms): 72 to 119 s each on 16 vCPUs (AMD EPYC).", "rev-vdW-DF2 single point on a slab in our DFT code, with a search for lower electronic states, 4 runs (76 to 89 atoms): 23 to 358 s each on 16 vCPUs (AMD EPYC, Intel Xeon).", "a search for a fragment's poses with the learned potential PET-MAD (77 atoms): 728 s on 16 vCPUs (AMD EPYC).", "a search for a step's saddles with the learned potential PET-MAD, 2 runs (77 to 89 atoms): 797 to 2,906 s each on 16 vCPUs (AMD EPYC).", "a search for a fragment's poses among spectators with the learned potential PET-MAD (89 atoms): 801 s on 16 vCPUs (AMD EPYC).", "rev-vdW-DF2 search for a saddle and its ends in our DFT code, with the learned potential PET-MAD choosing the steps (89 atoms): 418 s on 16 vCPUs (Intel Xeon).", "r²SCAN+rVV10 single point on a slab in our DFT code, with a search for lower electronic states, 2 runs (76 to 89 atoms): 94 to 172 s each on 16 vCPUs (AMD EPYC, Intel Xeon).", "optB88-vdW single point on a slab in our DFT code, with a search for lower electronic states, 2 runs (76 to 89 atoms): 49 to 58 s each on 16 vCPUs (Intel Xeon).", "RPBE single point on a slab in our DFT code, with a search for lower electronic states, 2 runs (76 to 89 atoms): 26 to 45 s each on 16 vCPUs (AMD EPYC, Intel Xeon).", "rev-vdW-DF2 force constants of an adsorbate by finite differences in our DFT code, 3 runs (89 atoms): 361 to 521 s each on 16 vCPUs (AMD EPYC)."]}